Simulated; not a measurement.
{"title": "The residual resistivity of CuAl2 (θ phase) with Mg on sites of Al, 2.9 for each 100 of all its sites, which is 4% of its Al sites", "composition, at.%": {"Cu": 33.3, "Al": 63.8, "Mg": 2.9}, "the perfect crystal": "CuAl2 (θ phase), I4/mcm (140)", "series": ["The residual resistivity of CuAl2 (θ phase) with Mg on sites of Al", "The residual resistivity of CuAl2 (θ phase) with defects, about 3 for each 100 of all the crystal's sites", "The residual resistivity of aluminides with Mg on sites of Al, about 3 for each 100 of all the crystal's sites"], "method": "The Kubo–Greenwood formula, summed by our own script on the levels and velocities of plane-wave PAW DFT in VASP 6.6.1, in r²SCAN, PBEsol and LDA, all on structures that PBEsol relaxed at 400 eV on 2×2×2 k-points. Each method has one self-consistent run on each cell, on 8 other inequivalent k-points, at 400 eV, with a Gaussian smearing of 0.1 eV and the PBE PAW datasets Mg, Al and Cu. The runs have no spin, and no moments were tried. A periodic cell conducts perfectly by itself, so each one's conductivity, as a mean over directions, was summed with an added scattering rate η of 0.1 to 0.5 eV (a Lorentzian's half width), and fitted to 1/(ρ + aη) + cη. The result is the cells' mean ρ, and the extrapolation is our own. The atoms are at rest, so it leaves out phonons, as well as grain boundaries, surfaces, spin–orbit coupling and localisation beyond the cell.", "structures found by": "Three supercells of different shapes each had 70 Cu and 140 Al sites. In each, 6 random Al atoms were replaced by Mg. Each cell was shaken and relaxed on the learned potential PET-MAD, and PBEsol then relaxed its atoms and its cell. The disorder is frozen in, and wasn't annealed. We didn't calculate whether the crystal would hold so much, or would hold it in this form, so a real film may instead have other defects, clusters or a second phase.", "our tests": "We compared about 680 of our results with about 3 defects for each 100 sites, in PBEsol, with the dilute limit by another method and program, which they needn't match exactly. In hosts with ample carriers, about 530 defects with no spin gave a median of 0.99 times that limit, with four fifths between 0.78 and 1.22 times, and all between 0.3 and 2.5. Another 70 weak scatterers, whose limit is under 5 µΩ·cm, gave 0.8 to 2.3 times, and 34 that were run with spin 0.2 to 1.9. In semimetals and other hosts with few carriers, 46 gave 0.1 to 3.3 times. That leaves out the cases that we call unresolved and ten whose guests lay in another place, and no larger amount was compared. The functionals share these errors, so their spread is no bound on them.", "lab check": "This method narrowly passed its lab check on crystals. r²SCAN (or PBEsol, for three with moments) was off by a factor of 1.32 on average, where our limit for passing is 1.35, against the measured residual resistivities of 21 crystals with 2 to 26% of vacancies or solutes. It gave 0.6 to 1.3 times the measured value, but 3.5 times for one nitride whose perfect crystal is unstable. It put in the right order all ten pairs that differ only in amount, and whose measured values differ by over 20%. None had interstitials or exchanged atoms, and none was of NiAl, TiN, Ru, Mo, Rh or Ir.", "doubts": ["The perfect crystal should give zero, but gives 0.77 µΩ·cm in r²SCAN, 0.72 µΩ·cm in PBEsol and 0.66 µΩ·cm in LDA, as the fit can take low transitions between a crystal's own bands for scattering. This value may be too high by about as much."], "the methods' range, as % of their mean": 12, "each element's rough share of the states at the Fermi level within the atoms' spheres, in r²SCAN, %": {"Cu": 55, "Al": 44, "Mg": 1}, "the first cell": {"vectors, Å": [[-12.016, -5.99, 4.765], [-6.066, 12.049, -4.824], [-3.038, -9.041, -12.064]], "atoms, Å": [["Mg", -17.22, -2.1, -9.7], ["Mg", -9.96, -6.92, -7.27], ["Mg", -5.12, -3.89, -7.26], ["Mg", -18.97, 2.16, -4.89], ["Mg", -8.15, 6.9, -2.42], ["Mg", -6.94, 3.9, -2.43], ["Al", -16.04, -6.95, -7.31], ["Al", -16.05, -5.04, -9.7], ["Al", -17.14, -3.94, -7.28], ["Al", -14.14, 0.97, -12.08], ["Al", -13.03, -3.95, -9.7], ["Al", -13.05, -2.05, -12.08], ["Al", -14.15, -0.97, -9.67], ["Al", -5.1, -8.08, -9.66], ["Al", -10.03, -0.95, -12.05], ["Al", -10.08, 0.94, -14.48], ["Al", -11.16, 2.06, -12.06], ["Al", -14.13, -5.04, -7.26], ["Al", -13.02, -9.96, -4.91], ["Al", -13.01, -8.03, -7.29], ["Al", -14.1, -6.94, -4.88], ["Al", -11.12, -2.03, -9.66], ["Al", -10.03, -5.05, -9.67], ["Al", -11.11, -3.96, -7.26], ["Al", -8.15, 0.96, -12.02], ["Al", -6.98, -3.94, -9.69], ["Al", -7.0, -2.07, -12.05], ["Al", -8.14, -0.92, -9.69], ["Al", -7.95, -4.9, -7.25], ["Al", -13.05, 2.05, -9.67], ["Al", -7.01, -8.08, -7.26], ["Al", -8.08, -6.98, -4.85], ["Al", -5.08, -2.03, -9.67], ["Al", -4.01, -6.97, -7.26], ["Al", -3.97, -5.07, -9.69], ["Al", -11.1, -8.07, -4.84], ["Al", -16.03, -0.93, -7.28], ["Al", -16.07, 0.95, -9.7], ["Al", -17.14, 2.09, -7.29], ["Al", -14.13, 0.98, -7.26], ["Al", -13.02, -3.94, -4.87], ["Al", -13.02, -2.04, -7.27], ["Al", -14.13, -0.93, -4.86], ["Al", -11.14, 3.98, -9.66], ["Al", -10.04, -0.93, -7.26], ["Al", -10.05, 0.98, -9.67], ["Al", -11.13, 2.07, -7.27], ["Al", -2.1, -5.04, -7.25], ["Al", -7.03, 2.08, -9.67], ["Al", -19.07, -2.02, -7.3], ["Al", -8.1, 5.09, -9.65], ["Al", -11.12, -2.03, -4.85], ["Al", -9.97, -6.95, -2.49], ["Al", -9.99, -5.04, -4.86], ["Al", -11.08, -3.93, -2.45], ["Al", -8.12, 0.98, -7.25], ["Al", -6.97, -3.93, -4.82], ["Al", -7.15, -1.89, -7.25], ["Al", -8.12, -0.91, -4.81], ["Al", -17.11, -2.02, -4.88], ["Al", -4.0, -0.95, -7.26], ["Al", -16.02, -5.03, -4.88], ["Al", -5.09, 2.07, -7.23], ["Al", -5.07, -2.02, -4.83], ["Al", -10.03, 5.08, -7.26], ["Al", -3.94, -5.04, -4.82], ["Al", -5.06, -3.95, -2.41], ["Al", -14.09, -5.04, -2.46], ["Al", -12.98, -8.02, -2.48], ["Al", -2.04, -0.95, -4.82], ["Al", -10.89, -7.87, -0.04], ["Al", -16.01, -0.94, -2.47], ["Al", -16.04, 0.99, -4.89], ["Al", -17.11, 2.08, -2.46], ["Al", -8.06, -5.04, -2.45], ["Al", -13.04, 2.06, -4.87], ["Al", -13.04, 3.99, -7.28], ["Al", -14.12, 5.09, -4.87], ["Al", -14.11, 0.98, -2.45], ["Al", -12.98, -3.94, -0.06], ["Al", -13.01, -2.04, -2.46], ["Al", -14.1, -0.94, -0.04], ["Al", -11.14, 3.96, -4.9], ["Al", -10.01, -0.94, -2.45], ["Al", -10.04, 0.97, -4.87], ["Al", -11.13, 2.05, -2.44], ["Al", -8.11, 6.99, -7.23], ["Al", -7.01, 2.06, -4.85], ["Al", -7.01, 3.98, -7.26], ["Al", -8.12, 5.08, -4.86], ["Al", -11.07, -2.03, -0.04], ["Al", -16.0, 5.13, -2.42], ["Al", -9.96, -5.03, -0.05], ["Al", -11.06, -3.93, 2.37], ["Al", -8.09, 0.97, -2.44], ["Al", -6.97, -3.96, -0.04], ["Al", -6.98, -2.05, -2.45], ["Al", -8.08, -0.94, -0.03], ["Al", -5.07, 3.96, -4.84], ["Al", -3.98, -0.96, -2.42], ["Al", -3.96, 0.93, -4.87], ["Al", -4.91, 1.9, -2.42], ["Al", -2.05, 0.95, -2.41], ["Al", -7.02, 8.07, -4.85], ["Al", -0.95, -2.05, -2.41], ["Al", -2.06, -0.96, 0.0], ["Al", -14.1, 7.03, -2.45], ["Al", -13.03, 2.06, -0.04], ["Al", -13.02, 3.99, -2.45], ["Al", -17.15, -3.95, -12.11], ["Al", -5.06, -2.05, -0.01], ["Al", -10.18, 4.88, -2.45], ["Al", -10.03, 7.0, -4.86], ["Al", -11.1, 8.08, -2.43], ["Al", -14.16, -5.09, -12.06], ["Al", -13.03, -9.99, -9.71], ["Al", -10.01, 0.96, -0.03], ["Al", -14.14, -6.96, -9.69], ["Al", -6.99, 2.05, -0.03], ["Al", -11.13, -3.96, -12.05], ["Al", -17.14, 3.99, -0.1], ["Al", -3.97, 5.05, -2.42], ["Al", -16.0, 0.98, -0.08], ["Al", -8.14, -0.98, -14.48], ["Al", -11.12, -8.08, -9.69], ["Al", -16.05, -0.94, -12.12], ["Al", -9.99, -11.1, -9.7], ["Al", -11.09, -9.95, -7.28], ["Al", -8.1, -5.08, -12.05], ["Al", -7.01, -10.0, -9.67], ["Al", -3.95, 0.94, 0.01], ["Al", -8.11, -6.98, -9.68], ["Al", -17.13, -8.06, -9.7], ["Al", -3.99, -6.99, -12.06], ["Al", -12.98, -2.02, 2.35], ["Al", -5.08, -3.98, -12.07], ["Al", -14.1, -11.05, -7.3], ["Al", -19.25, -4.12, -9.71], ["Al", -19.07, -2.03, -12.12], ["Al", -20.16, -0.93, -9.71], ["Cu", -18.1, -6.01, -8.5], ["Cu", -6.06, 0.01, -10.86], ["Cu", -15.07, -3.02, -10.9], ["Cu", -15.06, -3.02, -8.48], ["Cu", -12.11, 0.03, -13.27], ["Cu", -12.1, 0.0, -10.87], ["Cu", -15.05, -8.99, -6.1], ["Cu", -15.02, -8.97, -3.7], ["Cu", -12.1, -5.98, -8.49], ["Cu", -12.08, -5.98, -6.06], ["Cu", -9.06, -3.01, -10.85], ["Cu", -9.08, -2.98, -8.46], ["Cu", -9.03, -9.07, -6.05], ["Cu", -15.1, 3.02, -8.48], ["Cu", -6.06, -6.04, -8.47], ["Cu", -6.04, -6.04, -6.04], ["Cu", -18.14, 0.07, -8.49], ["Cu", -18.07, 0.0, -6.1], ["Cu", -15.08, -2.98, -6.08], ["Cu", -15.06, -2.99, -3.67], ["Cu", -12.09, 0.01, -8.47], ["Cu", -12.08, 0.01, -6.06], ["Cu", -9.09, 3.05, -10.87], ["Cu", -9.07, 3.03, -8.47], ["Cu", -12.04, -5.98, -3.66], ["Cu", -12.02, -5.97, -1.26], ["Cu", -9.08, -2.97, -6.04], ["Cu", -9.04, -3.0, -3.65], ["Cu", -6.06, 0.04, -8.46], ["Cu", -6.05, 0.03, -6.04], ["Cu", -6.01, -6.0, -3.65], ["Cu", -12.08, 6.03, -6.07], ["Cu", -3.02, -2.95, -6.04], ["Cu", -3.03, -2.98, -3.61], ["Cu", -6.03, 6.0, -8.44], ["Cu", -6.05, 6.02, -6.04], ["Cu", -15.07, 3.04, -6.08], ["Cu", -15.06, 3.03, -3.66], ["Cu", -15.05, -2.98, -1.26], ["Cu", -3.0, 2.99, -3.62], ["Cu", -12.08, 0.02, -3.65], ["Cu", -12.06, 0.01, -1.25], ["Cu", -9.07, 3.03, -6.06], ["Cu", -9.09, 2.98, -3.67], ["Cu", -12.01, -5.97, 1.16], ["Cu", -12.01, -5.99, 3.56], ["Cu", -9.03, -2.99, -1.25], ["Cu", -9.01, -3.0, 1.16], ["Cu", -6.04, 0.0, -3.64], ["Cu", -6.03, -0.02, -1.22], ["Cu", -9.08, 9.05, -6.04], ["Cu", -9.08, 9.06, -3.63], ["Cu", -15.07, 3.04, -1.25], ["Cu", -18.11, -6.02, -10.91], ["Cu", -12.08, 6.03, -3.66], ["Cu", -12.06, 6.03, -1.24], ["Cu", -12.05, 0.02, 1.16], ["Cu", -15.06, -9.01, -8.5], ["Cu", -9.09, 2.98, -1.22], ["Cu", -12.08, -6.02, -10.89], ["Cu", -5.99, 6.03, -3.65], ["Cu", -9.01, -3.01, -13.25], ["Cu", -12.04, -12.01, -8.49], ["Cu", -12.06, -11.99, -6.1], ["Cu", -9.07, -9.03, -10.89], ["Cu", -9.04, -9.07, -8.49], ["Cu", -3.0, 3.01, -1.21], ["Cu", -6.05, -6.03, -10.87], ["Cu", -9.12, 3.0, -15.68], ["Cu", -9.13, 3.01, -13.27]]}, "run_times": ["relaxations with the learned potential PET-MAD, and not DFT, 4 runs (210 atoms): 36 to 44 s each on 4 vCPUs (AMD EPYC).", "PBEsol relaxation, in VASP, 4 runs (210 atoms): 405 to 3,474 s each on 32 vCPUs (AMD EPYC, Intel Xeon).", "r²SCAN single point with optical matrix elements, in VASP, 6 runs (210 atoms): 1,344 to 2,855 s each on 32 vCPUs (AMD EPYC, Intel Xeon).", "PBEsol single point with optical matrix elements, in VASP, 6 runs (210 atoms): 1,406 to 2,158 s each on 32 vCPUs (AMD EPYC, Intel Xeon).", "LDA single point with optical matrix elements, in VASP, 6 runs (210 atoms): 1,236 to 1,854 s each on 32 vCPUs (AMD EPYC, Intel Xeon)."]}